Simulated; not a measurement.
{"title": "Co-reactant's ligand exchange, on hydroxylated wurtzite ZnO(0001), with 5.6 bridging OH per nm²: first Sn(OMe)₄ monomer binds at O–H and loses OMe as MeOH; and in this step H₂O replaces the grafted group's OMe with OH, releasing MeOH", "sort": "co-reactant's ligand exchange", "process": "Steps of this sort occur in a co-reactant's half-cycle of atomic layer deposition. These molecules and this surface are one of many combinations that were calculated for comparison, and need not be a working process.", "equation": "O–Sn(OMe)₃* + H₂O → O–Sn(OH)(OMe)₂* + MeOH", "notation": "A star marks what is bound to the surface. The atoms before a grafted atom count the surface's hydrogens that its ligands have taken, and it may be bonded to more. OMe is methoxo.", "surface": "hydroxylated wurtzite ZnO(0001), with 5.6 bridging OH per nm², carrying the product of O–H* + Sn(OMe)₄ → O–Sn(OMe)₃* + MeOH. Its Sn atom is bonded to one O and one OH of the face's own", "molecules": ["Sn(OMe)₄, tetramethoxotin", "H₂O, water", "MeOH, methanol"], "series": [{"series": "on several surfaces: first Sn(OMe)₄ monomer binds at X–H and loses OMe as MeOH; and in this step H₂O replaces the grafted group's OMe with OH, releasing MeOH", "what_changes": "the surface", "here": "hydroxylated wurtzite ZnO(0001), with 5.6 bridging OH per nm²"}, {"series": "on hydroxylated wurtzite ZnO(0001), with 5.6 bridging OH per nm²: first SnL₄ binds at O–H and loses L as HL; and in this step H₂O replaces the grafted group's L with OH, releasing HL", "what_changes": "the ligand L", "here": "OMe"}], "method": {"slab": "The slab was cut from the bulk crystal, with 4 bilayers, of which the lowest 2 are held. It has one OH for every two top Zn, at places that were sought with the learned potential PET-MAD and ranked in r²SCAN+rVV10. Its back has H on half of the O, which fills its bands. The cell has r²SCAN+rVV10's own lattice constants. The slab is undoped, so the field of the crystal's spontaneous polarisation isn't screened by carriers. For this record DFT relaxed all but the 54 held atoms of the slab's 129 (SnZn₄₈C₃H₂₀O₅₇), in a periodic cell of 11.17 by 11.17 Å at 120° (1.08 nm²) that is 30 Å high.", "dft": "Plane-wave PAW DFT in our DFT code, with a cutoff of 540 eV (around which the plane waves fade out), the Γ point alone, Gaussian smearing of 0.01 eV and a dipole correction. Each gas is one molecule in a box, at the same cutoff. Structures were converged on r²SCAN+rVV10's own forces, to 0.03 eV/Å unless a doubt says otherwise, by our optimiser, in which a learned potential only chooses the next point. Each energy is then a single point with a search for lower electronic states, magnetic ones included. The values in HSE06-D3(BJ), rev-vdW-DF2, RPBE and ωB97M-V are such single points on r²SCAN+rVV10's structures, and not those methods' own minima or saddles. RPBE has no dispersion term, so can put a state that dispersion binds, as it does a large adsorbed molecule, far too high.", "search": "Paths were searched with the potential PET-MAD (PET-MAD-S 1.6, learned from r²SCAN without spin), with D3(BJ) added. From 9 choices of reacting atoms it relaxed 211 poses with the bonds half made, tried to climb from 32 of them to saddles, and drove the bonds from 20 other starts, and found 32 paths, repeats included. The choices were of these sorts: at the grafted Sn, with the molecule's hydrogen going straight to the OMe; at the grafted Sn, with the molecule's proton passed on by an OH bonded to one Sn and one Zn; at the grafted Sn, with the molecule's proton passed on by an OH bonded to three Zn. A second learned potential made 179 further searches for saddles and relaxed 200 poses of the adsorbed gas. 9 of the lowest paths were then tried in DFT. The record gives one that runs downhill from the gas if there is one, and otherwise the lowest, preferring those without side reactions. Each saddle has a negative curvature in DFT, and was followed down on both sides. A lower path, or another reaction altogether, may exist. Any barrier between the gas and the path's start wasn't searched for in DFT.", "zero_point_terms": "They are harmonic, from the vibrations of 14 atoms at and around the reacting bonds, with all the others held. Each is for r²SCAN+rVV10's own states, and needn't suit a method whose value is between others.", "warnings": "The optimiser's points go through the program's interface for dynamics, which can warn of a trajectory's energy whenever the search jumps to an unrelated structure. A real change of electronic state at a given structure shows against its single point, and is then listed as a doubt."}, "known_errors": ["This sort of step missed our check against measurements. Against 4 measured apparent activation energies, of silanes with silica's OH and of water with Al–CH₃, with zero-point terms added, r²SCAN+rVV10 was off by 0.27 eV on average (31% of their mean size), and too low in 2. On the same structures the error was 0.26 eV (30%) in HSE06-D3(BJ), 0.28 eV (33%) in rev-vdW-DF2, 0.48 eV (56%) in RPBE. Of 5 differences over 0.3 eV between those cases, r²SCAN+rVV10 had the right sign in 3, and was off by 0.45 eV (55%) on average. One reference was measured in supercritical CO₂, and one is our slope through two measured rates. No barrier of a metal precursor, or on a nitride, was checked. As a rough test of energies, one molecule's ligand exchanges in r²SCAN+rVV10 released this share of a whole cycle's measured heat, which includes the film's condensation: 72% for Al₂O₃.", "In 97 random steps of this kind, searched with one potential, a second search with twice the tries found a path more than 0.1 eV lower, or one with no barrier, in 16, where barriers averaged 0.9 eV. Three slower ones hadn't ended, and neither search can find a mechanism that wasn't among its routes.", "On our structures, mostly of non-metals, VASP's single points repeated 133 of r²SCAN+rVV10's barriers to 0.008 eV on average (1% of their mean size), and 159 reaction energies to 0.012 eV (1%). A finer k-mesh moved such values by under 0.01 eV on average (under 1%), and by 0.17 eV at most.", "Energies are electronic ones, extrapolated to no smearing, with no zero-point, thermal or entropy terms and no spin–orbit coupling. They hold for this slab and coverage, and the slab's size wasn't varied for this case."], "doubts": ["Some of these results are doubtful; see the notes after them."], "reacting_bonds": {"site_and_mechanism": "at the grafted Sn, with the molecule's hydrogen going straight to the OMe", "bonds_to_form": ["H131–O116", "Sn114–O130"], "bonds_to_break": ["O130–H131"], "bonds_free_to_break_or_stay": ["Sn114–O116"]}, "outcome": "One saddle was found on the path. The path's largest rise is from the adsorbed complex to the products apart.", "values": [{"quantity": "barrier", "definition": "The energy of the saddle less that of the adsorbed complex. The path itself starts 0.71 eV above the latter, and no barrier between those two was calculated.", "eV": {"r²SCAN+rVV10": 0.91, "HSE06-D3(BJ)": 0.94, "rev-vdW-DF2": 0.86, "RPBE": 0.54, "ωB97M-V": 0.94}, "agreement": "The slab's 4 methods with dispersion span 0.08 eV, or 9% of r²SCAN+rVV10's value.", "zero_point_term_to_add_eV": {"r²SCAN+rVV10": -0.13}}, {"quantity": "saddle's energy from the gas", "definition": "The energy of the saddle less that of the reactants apart. It's negative where the saddle lies below the gas's level.", "eV": {"r²SCAN+rVV10": -0.4, "HSE06-D3(BJ)": -0.28, "rev-vdW-DF2": -0.33, "RPBE": 0.05, "ωB97M-V": -0.24}, "agreement": "The slab's 4 methods with dispersion agree on the sign, and span 0.16 eV, or 40% of r²SCAN+rVV10's value. RPBE, without dispersion, has the opposite sign to r²SCAN+rVV10.", "zero_point_term_to_add_eV": {"r²SCAN+rVV10": 0.0}}, {"quantity": "reverse barrier", "definition": "The energy of the saddle less that of the path's end.", "eV": {"r²SCAN+rVV10": 0.3, "HSE06-D3(BJ)": 0.31, "rev-vdW-DF2": 0.25, "RPBE": 0.19, "ωB97M-V": 0.41}, "agreement": "The slab's 4 methods with dispersion span 0.16 eV, or 53% of r²SCAN+rVV10's value.", "zero_point_term_to_add_eV": {"r²SCAN+rVV10": -0.11}}, {"quantity": "largest rise", "definition": "Each method's own largest rise from one state to a later one, between the reactants and the products, among the states that it calculated. In r²SCAN+rVV10 it's from the adsorbed complex to the products apart.", "eV": {"r²SCAN+rVV10": 1.29, "HSE06-D3(BJ)": 1.19, "rev-vdW-DF2": 1.17, "RPBE": 0.54, "ωB97M-V": 1.17}, "agreement": "The slab's 4 methods with dispersion span 0.12 eV, or 9% of r²SCAN+rVV10's value.", "zero_point_term_to_add_eV": {"r²SCAN+rVV10": -0.09}}, {"quantity": "adsorption energy", "definition": "The energy of the adsorbed complex less that of the reactants apart. It's negative where the gas binds. The value includes a change of the surface's own, in which Zn92–O106 and Zn95–O103 parted. Only places near the reacting sites were searched.", "eV": {"r²SCAN+rVV10": -1.31, "HSE06-D3(BJ)": -1.23, "rev-vdW-DF2": -1.19, "RPBE": -0.5, "ωB97M-V": -1.19}, "agreement": "The slab's 4 methods with dispersion agree on the sign, and span 0.12 eV, or 9% of r²SCAN+rVV10's value. RPBE, without dispersion, has the same sign as r²SCAN+rVV10.", "zero_point_term_to_add_eV": {"r²SCAN+rVV10": 0.13}}, {"quantity": "reaction energy", "definition": "The energy of the products apart less that of the reactants apart. It's negative where the step releases energy. The surface after was relaxed from this path's end, and may not be in its lowest form.", "eV": {"r²SCAN+rVV10": -0.02, "HSE06-D3(BJ)": -0.03, "rev-vdW-DF2": -0.02, "RPBE": -0.15, "ωB97M-V": -0.02}, "agreement": "The slab's 4 methods with dispersion agree on the sign, and span 0.01 eV.", "zero_point_term_to_add_eV": {"r²SCAN+rVV10": 0.05}}, {"quantity": "reaction energy before anything leaves", "definition": "The energy of the path's end less that of the reactants apart.", "eV": {"r²SCAN+rVV10": -0.7, "HSE06-D3(BJ)": -0.59, "rev-vdW-DF2": -0.58, "RPBE": -0.14, "ωB97M-V": -0.66}, "agreement": "The slab's 4 methods with dispersion agree on the sign, and span 0.12 eV, or 17% of r²SCAN+rVV10's value. RPBE, without dispersion, has the same sign as r²SCAN+rVV10.", "zero_point_term_to_add_eV": {"r²SCAN+rVV10": 0.11}}, {"quantity": "desorption energy of what leaves", "definition": "The energy of the products apart less that of the path's end. It includes the surface's relaxation afterwards, and no barrier to it was searched for.", "eV": {"r²SCAN+rVV10": 0.67, "HSE06-D3(BJ)": 0.56, "rev-vdW-DF2": 0.55, "RPBE": -0.01, "ωB97M-V": 0.64}, "agreement": "The slab's 4 methods with dispersion agree on the sign, and span 0.12 eV, or 18% of r²SCAN+rVV10's value.", "zero_point_term_to_add_eV": {"r²SCAN+rVV10": -0.06}}], "rate_constants": {"about": "log₁₀ of rates in s⁻¹ over one saddle at one site, by harmonic transition-state theory. Each takes its method's energies, and r²SCAN+rVV10's quantum vibrations of the atoms that the zero-point terms cover, with those under 50 cm⁻¹ raised to that. The spread is that of the methods with dispersion. It isn't the whole error, since tunnelling, other paths, anharmonic motion and the other atoms' entropy are left out. None is given where a barrier is too low for the theory, or from a molecule that the method binds by under 3kT. They haven't been checked against measurements, and aren't rates of growth or etching.", "tables": [{"of": "From the gas over the saddle. It's for a free site and an ideal gas at 1 Torr, and holds while adsorbed molecules mostly desorb again. None is given where they would mostly fill the site. The products lie above this saddle, so the whole step can be far slower.", "rates": [{"celsius": 200, "log10_per_second": {"r²SCAN+rVV10": null, "HSE06-D3(BJ)": null, "rev-vdW-DF2": null, "RPBE": 1.7, "ωB97M-V": 4.8}}, {"celsius": 300, "log10_per_second": {"r²SCAN+rVV10": null, "HSE06-D3(BJ)": 4.7, "rev-vdW-DF2": null, "RPBE": 1.7, "ωB97M-V": 4.3}}, {"celsius": 400, "log10_per_second": {"r²SCAN+rVV10": null, "HSE06-D3(BJ)": 4.3, "rev-vdW-DF2": 4.6, "RPBE": 1.8, "ωB97M-V": 4.0}}]}, {"of": "From the adsorbed complex over the saddle. The molecule can desorb instead, so this doesn't rank gases by how readily they react. The products lie above this saddle, so the whole step can be far slower.", "rates": [{"celsius": 100, "log10_per_second": {"r²SCAN+rVV10": 2.9, "HSE06-D3(BJ)": 2.4, "rev-vdW-DF2": 3.5, "RPBE": 7.8, "ωB97M-V": 2.4}, "spread_in_decades": 1.1}, {"celsius": 200, "log10_per_second": {"r²SCAN+rVV10": 5.2, "HSE06-D3(BJ)": 4.9, "rev-vdW-DF2": 5.7, "RPBE": 9.1, "ωB97M-V": 4.9}, "spread_in_decades": 0.8}, {"celsius": 300, "log10_per_second": {"r²SCAN+rVV10": 6.8, "HSE06-D3(BJ)": 6.5, "rev-vdW-DF2": 7.2, "RPBE": 10.0, "ωB97M-V": 6.5}, "spread_in_decades": 0.7}, {"celsius": 400, "log10_per_second": {"r²SCAN+rVV10": 7.9, "HSE06-D3(BJ)": 7.6, "rev-vdW-DF2": 8.2, "RPBE": 10.6, "ωB97M-V": 7.6}, "spread_in_decades": 0.6}]}, {"of": "Backwards from the path's end over the saddle. The molecule can desorb instead, so this doesn't rank gases by how readily they react.", "rates": [{"celsius": 100, "log10_per_second": {"r²SCAN+rVV10": 10.0, "HSE06-D3(BJ)": 9.8, "rev-vdW-DF2": 10.7, "RPBE": null, "ωB97M-V": 8.4}, "spread_in_decades": 2.3}, {"celsius": 200, "log10_per_second": {"r²SCAN+rVV10": 10.6, "HSE06-D3(BJ)": 10.4, "rev-vdW-DF2": 11.1, "RPBE": null, "ωB97M-V": 9.3}, "spread_in_decades": 1.8}, {"celsius": 300, "log10_per_second": {"r²SCAN+rVV10": 10.9, "HSE06-D3(BJ)": 10.8, "rev-vdW-DF2": 11.3, "RPBE": null, "ωB97M-V": 9.9}, "spread_in_decades": 1.4}, {"celsius": 400, "log10_per_second": {"r²SCAN+rVV10": 11.2, "HSE06-D3(BJ)": 11.1, "rev-vdW-DF2": 11.5, "RPBE": null, "ωB97M-V": 10.3}, "spread_in_decades": 1.2}]}]}, "notes": ["A separate search over sites and conformers found no product of this equation alone that lies more than 0.05 eV below this path's."], "states": {"about": "All of these are r²SCAN+rVV10's, unless a key names another method. An atom's number is its place in the cell, and a bonded neighbour is any atom within about 1.3 times the sum of the covalent radii, which at a saddle can be a mere contact. Energies count from the surface before the step, with any arriving gas far away. An imaginary wavenumber is from DFT's curvature along a direction that the optimiser's model gave, so its size is a lower limit. Stiff vibrations are the harmonic ones above 1300 cm⁻¹, of the atoms around the reacting bonds alone. A slab's gap and edges are those of the whole thin slab at its k-points, surface states and underside included, so they aren't the material's own. Where a molecule has no bound empty level, its LUMO is a state of its box. The dipole is the whole cell's, and is positive where its positive end is on top.", "in_order": [{"state": "the surface before the step", "is": "a minimum", "lengths_Å": {"Sn114–O116": 1.97}, "stiff_vibrations_per_cm": [1466, 1493, 1503, 2967, 3025, 3048, 3744], "bonded_neighbours_Å": {"Sn114": "O106 1.95, O116 1.97, O126 2.04, O121 2.08, O105 2.08", "O116": "C115 1.42, Sn114 1.97"}, "bader_charges_e": {"Sn114": 2.49, "O116": -1.19}, "gap_eV": {"r²SCAN+rVV10": 1.62, "HSE06-D3(BJ)": 2.93}, "band_edges_from_the_vacuum_eV": {"r²SCAN+rVV10": {"highest_filled": -5.26, "lowest_empty": -3.64}, "HSE06-D3(BJ)": {"highest_filled": -6.09, "lowest_empty": -3.16}}, "dipole_e_Å": -0.26}, {"state": "the arriving gas", "is": "a molecule of H₂O", "lengths_Å": {"O130–H131": 0.96}, "stiff_vibrations_per_cm": [1642, 3811, 3913], "bonded_neighbours_Å": {"O130": "H131 0.96, H132 0.96", "H131": "O130 0.96"}, "bader_charges_e": {"O130": -1.13, "H131": 0.57}, "homo_lumo_gap_eV": {"r²SCAN+rVV10": 7.22, "HSE06-D3(BJ)": 7.97}}, {"state": "the adsorbed complex", "is": "a minimum off the path, the lowest that was found with the gas whole, which may lie at another site", "energy_eV": -1.31, "lengths_Å": {"O130–H131": 1.01, "O130–Zn95": 2.04, "H131–O107": 1.59}, "bonded_neighbours_Å": {"Zn95": "O81 1.94, O88 1.96, O83 1.97, O130 2.04", "O107": "H112 0.96, Zn100 1.98", "O130": "H132 1.00, H131 1.01, Zn95 2.04", "H131": "O130 1.01"}, "bader_charges_e": {"Zn95": 1.3, "O107": -1.24, "O130": -1.28, "H131": 0.65, "sum over the atoms from the gas": 0.01}, "gap_eV": {"r²SCAN+rVV10": 1.63, "HSE06-D3(BJ)": 2.94}, "dipole_e_Å": -0.49, "other_bonds_since_the_reactants": "Zn93–O126 and Zn95–O130 formed, and Zn92–O106, Zn95–O103 and Zn95–O107 parted"}, {"state": "the path's start", "is": "a minimum", "energy_eV": -0.6, "lengths_Å": {"H131–O116": 1.89, "Sn114–O130": 2.37, "O130–H131": 0.98, "Sn114–O116": 2.03}}, {"state": "the saddle", "is": "a saddle", "energy_eV": -0.4, "lengths_Å": {"H131–O116": 1.24, "Sn114–O130": 2.18, "O130–H131": 1.21, "Sn114–O116": 2.16}, "angles_deg": {"O130–H131–O116": 145, "Sn114–O116–H131": 75, "H131–O130–Sn114": 75, "O116–Sn114–O130": 65}, "imaginary_wavenumber_per_cm": 779, "bonded_neighbours_Å": {"Sn114": "O106 1.95, O126 2.02, O121 2.08, O105 2.11, O116 2.16, O130 2.18", "O116": "H131 1.24, C115 1.42, Sn114 2.16", "O130": "H132 0.96, H131 1.21, Sn114 2.18", "H131": "O130 1.21, O116 1.24"}, "bader_charges_e": {"Sn114": 2.55, "O116": -1.21, "O130": -1.21, "H131": 0.62}, "gap_eV": {"r²SCAN+rVV10": 1.62, "HSE06-D3(BJ)": 2.93}, "dipole_e_Å": -0.22}, {"state": "the path's end", "is": "a minimum", "energy_eV": -0.7, "lengths_Å": {"H131–O116": 0.97, "Sn114–O130": 2.01, "O130–H131": 2.03, "Sn114–O116": 2.39}, "bonded_neighbours_Å": {"Sn114": "O106 1.96, O130 2.01, O126 2.02, O121 2.10, O105 2.11, O116 2.39", "O116": "H131 0.97, C115 1.43, Sn114 2.39", "O130": "H132 0.96, Sn114 2.01", "H131": "O116 0.97"}, "bader_charges_e": {"Sn114": 2.54, "O116": -1.17, "O130": -1.22, "H131": 0.61}, "gap_eV": {"r²SCAN+rVV10": 1.62, "HSE06-D3(BJ)": 2.94}, "dipole_e_Å": -0.17}, {"state": "the surface after the step", "is": "a minimum", "lengths_Å": {"Sn114–O130": 1.97}, "stiff_vibrations_per_cm": [3745, 3825], "bonded_neighbours_Å": {"Sn114": "O106 1.95, O130 1.97, O126 2.04, O121 2.08, O105 2.08", "O130": "H132 0.96, Sn114 1.97"}, "bader_charges_e": {"Sn114": 2.49, "O130": -1.2}, "gap_eV": {"r²SCAN+rVV10": 1.62, "HSE06-D3(BJ)": 2.93}, "band_edges_from_the_vacuum_eV": {"r²SCAN+rVV10": {"highest_filled": -5.35, "lowest_empty": -3.73}, "HSE06-D3(BJ)": {"highest_filled": -6.18, "lowest_empty": -3.25}}, "dipole_e_Å": -0.32}, {"state": "the leaving gas", "is": "a molecule of CH₄O", "lengths_Å": {"H131–O116": 0.96}, "stiff_vibrations_per_cm": [1377, 1472, 1495, 1508, 2987, 3036, 3114, 3834], "bonded_neighbours_Å": {"O116": "H131 0.96, C115 1.42", "H131": "O116 0.96"}, "bader_charges_e": {"O116": -1.11, "H131": 0.56}, "homo_lumo_gap_eV": {"r²SCAN+rVV10": 6.41, "HSE06-D3(BJ)": 7.06}}]}, "structures": {"about": "Positions in Å of the reacting groups and the atoms that hold them, with the vacuum along +z. The slab is periodic in its plane, so two bonded atoms may be printed a cell apart. The minima and saddles are r²SCAN+rVV10's.", "the path's start": "O105 -1.88 3.81 17.33; O106 -0.64 6.73 16.83; Sn114 -0.79 5.38 18.23; C115 1.49 6.94 19.33; O116 0.36 6.18 19.70; H117 2.16 6.38 18.66; H118 2.05 7.20 20.23; H119 1.21 7.87 18.82; O121 0.86 4.40 17.43; O126 -2.58 5.79 19.10; O130 -0.89 3.98 20.14; H131 -0.26 4.60 20.56; H132 -1.76 4.34 20.38", "the saddle": "O105 -1.89 3.76 17.34; O106 -0.58 6.66 16.78; Sn114 -0.82 5.36 18.21; C115 1.67 6.83 19.41; O116 0.33 6.45 19.68; H117 2.31 5.96 19.24; H118 2.07 7.41 20.25; H119 1.70 7.45 18.51; O121 0.89 4.43 17.48; O126 -2.60 5.92 18.99; O130 -0.50 4.32 20.11; H131 0.08 5.37 20.22; H132 -1.32 4.39 20.60", "the path's end": "O105 -1.91 3.82 17.33; O106 -0.55 6.64 16.77; Sn114 -0.82 5.38 18.23; C115 1.87 7.28 18.83; O116 0.63 6.87 19.42; H117 2.31 6.47 18.24; H118 2.57 7.60 19.61; H119 1.65 8.12 18.18; O121 0.91 4.45 17.49; O126 -2.56 6.12 18.95; O130 -0.43 4.54 20.02; H131 0.77 6.17 20.08; H132 -1.21 4.69 20.57"}, "notes_on_the_results": {"doubts": ["The path's start lies 0.71 eV above the adsorbed complex. No path up to it was converged, so a higher saddle may lie there. Or a much easier way may start from that complex.", "In the adsorbed complex, from which the barrier counts, the gas is bonded to Zn95 and not to the reacting site. It binds there by 1.31 eV in r²SCAN+rVV10, so much of that value may be its release, and not the reaction's own barrier."]}, "run_times": ["search for the lowest product with the learned potential PET-MAD and D3(BJ), 2 runs (132 to 135 atoms): 511 to 807 s each on 16 vCPUs (AMD EPYC).", "first guesses at the step's saddles with the learned potential PET-MAD and D3(BJ), 2 runs (132 to 135 atoms): 596 to 636 s each on 16 vCPUs (AMD EPYC).", "relaxations with a learned potential, and not DFT, 3 runs (126 to 132 atoms): 31 to 50 s each on one shared H100.", "checks of the proposed structures with the learned potential PET-MAD and D3(BJ), 3 runs (132 to 135 atoms): 84 to 753 s each on 8 vCPUs (Intel Xeon).", "r²SCAN+rVV10 relaxation in our DFT code, with the learned potential PET-MAD choosing the steps, 17 runs (114 to 132 atoms): 48 to 218 s each on 16 vCPUs (AMD EPYC, Intel Xeon).", "r²SCAN+rVV10 single point in our DFT code, with a search for lower electronic states, 20 runs (114 to 132 atoms): 65 to 359 s each on 16 vCPUs (AMD EPYC, Intel Xeon, Intel Xeon Platinum 8488C).", "r²SCAN+rVV10 relaxation of a molecule in our DFT code, with the learned potential PET-MAD choosing the steps (21 atoms): 25 s on 16 vCPUs (AMD EPYC).", "r²SCAN+rVV10 single point of a molecule in our DFT code, with a search for lower electronic states (21 atoms): 61 s on 16 vCPUs (Intel Xeon).", "search for the step's paths with the learned potential PET-MAD and D3(BJ) (132 atoms): 8,961 s on 16 vCPUs (Intel Xeon).", "searches for saddles and their ends with a learned potential, and not DFT, 3 runs (132 atoms): 16 to 623 s each on one shared H100.", "turning groups about their bonds, with no energies: 3 s on 4 vCPUs (AMD EPYC).", "r²SCAN+rVV10 relaxation of a molecule in our DFT code, with the learned potential PET-MAD choosing the steps, 3 runs (3 to 6 atoms): 12 to 16 s each on 8 vCPUs (AMD EPYC).", "r²SCAN+rVV10 single point of a molecule in our DFT code, with a search for lower electronic states, 3 runs (3 to 6 atoms): 15 to 26 s each on 8 vCPUs (AMD EPYC, AMD EPYC 9755).", "r²SCAN+rVV10 search for saddles and their ends in our DFT code, with the learned potential PET-MAD choosing the steps (132 atoms): 1,484 s on 16 vCPUs (Intel Xeon).", "rev-vdW-DF2 single point of a molecule in our DFT code, with a search for lower electronic states, 2 runs (3 to 6 atoms): 11 to 35 s each on 8 vCPUs (AMD EPYC, Intel Xeon).", "RPBE single point of a molecule in our DFT code, with a search for lower electronic states, 2 runs (3 to 6 atoms): 6 to 7 s each on 8 vCPUs (AMD EPYC, AMD EPYC 9755).", "HSE06-D3(BJ) single point of a molecule in our DFT code, with a search for lower electronic states, 2 runs (3 to 6 atoms): 12 to 21 s each on 8 vCPUs (AMD EPYC, AMD EPYC 9755).", "ωB97M-V single point of a molecule in our DFT code, with a search for lower electronic states, 2 runs (3 to 6 atoms): 34 to 75 s each on 8 vCPUs (AMD EPYC, Intel Xeon).", "rev-vdW-DF2 single point in our DFT code, with a search for lower electronic states (129 atoms): 58 s on 16 vCPUs (AMD EPYC).", "RPBE single point in our DFT code, with a search for lower electronic states (129 atoms): 45 s on 16 vCPUs (Intel Xeon).", "HSE06-D3(BJ) single point in our DFT code, with a search for lower electronic states (129 atoms): 15 s on one H100.", "ωB97M-V single point in our DFT code, with a search for lower electronic states (129 atoms): 43 s on one H100.", "rev-vdW-DF2 single points on 4 structures in our DFT code, with a search for lower electronic states (132 atoms): 270 s on 16 vCPUs (AMD EPYC).", "RPBE single points on 4 structures in our DFT code, with a search for lower electronic states (132 atoms): 631 s on 16 vCPUs (Intel Xeon).", "HSE06-D3(BJ) single points on 4 structures in our DFT code, with a search for lower electronic states (132 atoms): 65 s on one H100.", "ωB97M-V single points on 4 structures in our DFT code, with a search for lower electronic states (132 atoms): 104 s on one H100.", "r²SCAN+rVV10 force constants by finite differences in our DFT code, 5 runs (126 to 132 atoms): 883 to 1,859 s each on 16 vCPUs (Intel Xeon).", "r²SCAN+rVV10 force constants by finite differences in our DFT code, 2 runs (3 to 6 atoms): 35 to 127 s each on 8 vCPUs (AMD EPYC, AMD EPYC 9755)."]}